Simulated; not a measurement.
{"formula": "RbLaHgTe3", "space_group": "Cmcm", "property": "electric field gradients and quadrupole couplings", "method": {"name": "r²SCAN+rVV10", "program": "dft", "known_error": "These runs use's own PAW data, which differ from the ground state's."}, "notes": ["The gradients are for atoms at rest. Vzz is the tensor's principal value of largest size. A coupling is the size of eQVzz/h, for the isotope's tabulated quadrupole moment Q (Stone, IAEA, INDC(NDS)-0833, 2021). A site's number counts its element's sites in the structure's order.", "Spin–orbit coupling is left out, which can move the gradients at and beside Hg and Te. In our tests it moved some heavy elements' by next to nothing, and Bi's in Bi₂Se₃ by over half.", "We haven't compared a gradient at Hg with measurement, so the known error doesn't cover it.", "The remaining notes are on the crystal's structure and ground state.", "The gap in r²SCAN+rVV10 is typically 20 to 30% too narrow, by our tests.", "With spin–orbit coupling a gap in r²SCAN+rVV10 is usually too narrow, so it needn't be nearer the real one than the gap without."], "values": {"sites": {"Rb": {"Vzz_1e21_V_per_m2": 0.62, "asymmetry": 0.23, "isotope": "87Rb", "quadrupole_coupling_size_MHz": 2.0, "highest_NQR_line_MHz": 1.01}, "La": {"Vzz_1e21_V_per_m2": 4.9, "asymmetry": 0.14, "isotope": "139La", "quadrupole_coupling_size_MHz": 24.4, "highest_NQR_line_MHz": 5.22}, "Hg": {"Vzz_1e21_V_per_m2": -14.2, "asymmetry": 0.43, "Vzz_axis": "along c", "isotope": "201Hg", "quadrupole_coupling_size_MHz": 133, "highest_NQR_line_MHz": 68.4}, "Te1": {"Vzz_1e21_V_per_m2": -25.2, "asymmetry": 0.79}, "Te2": {"Vzz_1e21_V_per_m2": 40.5, "asymmetry": 0.0}}}, "structure": {"cell": {"a": 4.621, "b": 15.892, "c": 12.085}, "sites": [["Rb", "4c", 0, 0.2482, 0.25], ["La", "4a", 0, 0, 0], ["Hg", "4c", 0, 0.5401, 0.25], ["Te", "4c", 0, 0.9266, 0.25], ["Te", "8f", 0, 0.3636, 0.5555]], "relaxed_in": "r²SCAN+rVV10", "starting_structure": "a calculated one from the Alexandria database"}, "ground_state": {"method": "r²SCAN+rVV10", "program": "dft", "energy_above_hull_meV_per_atom": 0, "magnetic_order": "none"}, "run_times": {"this_property": ["r²SCAN+rVV10 single point with electric field gradients (12 atoms, 96 k-points): 34 s on 4 vCPUs (Intel Xeon)."]}}